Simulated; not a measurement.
{"formula": "Ni8GeP2", "space_group": "Immm", "property": "optical response and colour of a metal", "method": {"name": "r²SCAN", "program": "dft", "known_error": "In our tests on 21 metals, its reflectance near 633 nm missed the measured one by 4 percentage points in the median, but by 19 to 28 in copper, TiN and AuAl₂, and in an earlier test by 38 in VN."}, "notes": ["The spectrum is that of independent particles, without local fields or spin–orbit coupling. The free electrons' damping isn't calculated, but taken as 0.1 eV. The transitions between bands are smeared by 0.1 eV, and their lifetimes, which would smooth peaks and dips, are left out.", "A reflectance is a flat surface's at normal incidence, and the colour is that of its mirror reflection in daylight. They and ε are means over polarisations. The film is free-standing and has that mean ε, and the sunlight is AM1.5G. The sphere is far smaller than the wavelength, and a value for a range is a mean over photon energy.", "The lowest plasmon is taken as the first energy at which ε₁ rises through zero with an ε₂ under 2, or under 5 if that zero is sharp. The strongest peak of energy loss can lie far higher. Over 8 eV ε₁ often grazes zero, so the plasmon can be many eV wide, and another zero could have counted. Its energy hasn't been tested against measurement."], "structure": {"cell": {"a": 3.537, "b": 6.296, "c": 10.792}, "sites": [["Ni", "4g", 0, 0.3046, 0], ["Ni", "4i", 0, 0, 0.1453], ["Ni", "8l", 0, 0.2189, 0.3324], ["Ge", "2b", 0, 0.5, 0.5], ["P", "4j", 0.5, 0, 0.3222]], "relaxed_in": "r²SCAN", "starting_structure": "a calculated one from the Alexandria database"}, "values": {"unscreened_plasma_energy_of_free_electrons_eV": 3.3, "least_unscreened_plasma_energy_over_polarisations_eV": 2.8, "polarisation_of_plasmon_and_onset": "along b", "lowest_plasmon_eV": 20.14, "interband_onset_eV": null, "reflectance_percent": {"450 nm": 46, "550 nm": 55, "633 nm": 60, "650 nm": 61}, "permittivity_at_633_nm": {"ε1": -6.6, "ε2": 17}, "interband_ε2": {"0.5 eV": 74, "0.75 eV": 62, "1 eV": 43, "1.25 eV": 37, "1.5 eV": 30, "2 eV": 17, "3 eV": 9.7, "5 eV": 7.7}, "plasmonic_quality_−ε1/ε2_at_633_nm": 0.38, "colour_CIELAB": {"L*": 79, "a*": 1, "b*": 9, "C*": 9}, "sunlight_absorbed_by_an_opaque_piece_percent": 39, "daylight_through_a_10_nm_film_percent": 29, "width_of_hyperbolic_range_eV": 0.0, "absorption_of_a_small_sphere_in_water_um2_per_um3": {"400 to 700 nm": 20, "700 to 1350 nm": 4.4}, "mean_interband_ε2_from_800_to_2500_nm": 48}, "ground_state": {"method": "r²SCAN", "program": "dft", "energy_above_hull_meV_per_atom": 68, "magnetic_order": "none"}, "notes_on_the_results": {"notes": ["The free electrons' plasma energy is 3.30 eV (2.8 along a, 3.8 along b and 3.2 along c). The plasmon is given for light polarised along b, where the crystal conducts best. That polarisation's ε₁ first rises through zero at 2.77 eV, but with an ε₂ of 10 that is too damped to count as a plasmon. The lowest zero that is sharp, or has little loss, is the plasmon at 20.14 eV.", "For light polarised along b, the ε₂ of the transitions between bands is already over 1 at 0.3 eV, the lowest energy that is looked at, so no onset is given. A clear window, in which it stays under 1 just above the plasmon, is looked for only where the plasmon lies under 5 eV.", "At 633 nm, depending on the polarisation, it reflects 57% along a, 64% along b and 59% along c, a contrast of 7 points.", "The absorption of a small sphere of it in water has no strong, clear peak between 0.5 and 5 eV, but rises to 52 μm² per μm³ by 5 eV. The sphere's plasmon needs ε₁ near −3.5 and a small ε₂.", "From 4.00 eV to 4.69 eV, ε₁ is negative for one polarisation and positive for another, and that is the widest of several such stretches. But to count as hyperbolic it has to be larger in size than ε₂ in both, and no such range is 0.05 eV wide. Within that stretch it comes nearest at 4.16 eV, where ε is 1.9 + 8.2i along a, −0.89 + 9.2i along b and 3.0 + 8.2i along c."]}, "run_times": {"this_property": ["r²SCAN single point with independent-particle optics (11 atoms, 480 k-points, 240-point k-mesh for the optics, 166 bands, k·p interpolation between the k-points): 70 s on 4 vCPUs (AMD EPYC)."]}}